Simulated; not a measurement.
{"formula": "Ca2SiS4", "space_group": "Pnma", "property": "relaxed structure and formation energy", "method": {"name": "r²SCAN", "program": "dft", "known_error": "On compounds other than oxides and halides in our tests, it missed measured formation enthalpies by 0.06 eV per atom and volumes by 1.6% on average. Its competing phases and elements may have used any of our builds. Put on one zero, their energies agreed within 0.13 meV per atom in nine of ten, but about one magnetic run in fifty ended in another state."}, "notes": ["A learned potential took the relaxation's first steps, and DFT finished it. No distortion of lower symmetry was looked for, except any that an order of spins or orbitals brings, so the crystal may be unstable against one.", "The hull is built from a list of measured and predicted phases of these elements, in the same method. Most of those were relaxed by a learned potential and then loosely by DFT, which in a few left the potential's cell as it was.", "A label such as Ca1 counts that element's sites, in the structure's order.", "The formation energy is relative to fcc Ca, diamond Si and orthorhombic S₈.", "The gap in r²SCAN is typically 20 to 30% too narrow, by our tests."], "caution": "Some of these results are doubtful; see the notes after them.", "values": {"formation_energy_eV_per_atom": -1.772, "energy_above_hull_meV_per_atom": 0, "cohesive_energy_eV_per_atom": 4.72, "band_gap_eV": 3.54, "gap_is_direct": true, "least_direct_gap_eV": 3.54, "density_g_per_cm3": 2.27, "volume_Å3_per_atom": 24.71, "magnetic_order": "none", "dimensions_of_bonding": 3, "is_polar": false, "nearest_neighbours_Å": {"Si–S": 2.11, "Ca–S": 2.77}, "neighbours": {"Ca1": "6 S (2 at 2.77, 2 at 2.84 and 2 at 2.88 Å) [CaS₆ octahedron, angles 75 to 105°]", "Ca2": "6 S at 2.79 to 2.87 Å [CaS₆ octahedron, angles 73 to 114°]", "Si": "4 S (1 at 2.11 and 3 at 2.14 Å) [SiS₄ tetrahedron, angles 104 to 114°]", "S1": "1 Si at 2.14 Å and 3 Ca (2 at 2.77 and 1 at 2.79 Å)", "S2": "1 Si at 2.11 Å and 3 Ca (1 at 2.86 and 2 at 2.88 Å)", "S3": "1 Si at 2.14 Å and 3 Ca (2 at 2.84 and 1 at 2.87 Å)"}, "shortest_distances_of_other_pairs_Å": {"Ca–Si": 3.49}, "lowest_mixture_of_other_formulas": [{"formula": "CaS", "space_group": "Fm-3m", "share_of_atoms": 0.571, "formation_energy_eV_per_atom": -2.461, "structure_is_from": "the Materials Project"}, {"formula": "SiS2", "space_group": "Ibam", "share_of_atoms": 0.429, "formation_energy_eV_per_atom": -0.759, "structure_is_from": "the Materials Project"}], "energy_above_that_mixture_meV_per_atom": -40}, "structure": {"cell": {"a": 13.585, "b": 8.19, "c": 6.218}, "sites": [["Ca", "4a", 0, 0, 0], ["Ca", "4c", 0.227, 0.25, 0.4828], ["Si", "4c", 0.4067, 0.25, 0.9055], ["S", "4c", 0.0532, 0.25, 0.7223], ["S", "4c", 0.4074, 0.25, 0.2455], ["S", "8d", 0.167, 0.5438, 0.2688]], "relaxed_in": "r²SCAN", "before_relaxation": {"source": "a calculated one from the Materials Project", "space_group": "Pnma", "cell": {"a": 13.64, "b": 8.192, "c": 6.218}, "sites": [["Ca", "4a", 0, 0, 0], ["Ca", "4c", 0.2271, 0.25, 0.486], ["Si", "4c", 0.4064, 0.25, 0.9072], ["S", "4c", 0.0523, 0.25, 0.7204], ["S", "4c", 0.4066, 0.25, 0.2468], ["S", "8d", 0.1666, 0.5436, 0.2707]]}}, "notes_on_the_results": {"notes": ["Through its 6 S, Ca1 shares edges with 4 Ca and 2 Si, and corners with 4 Ca (Ca–S–Ca 113 to 124°) and 2 Si. Through its 6 S, Ca2 shares edges with 2 Ca and 1 Si, and corners with 8 Ca (Ca–S–Ca 113 to 130°) and 4 Si. Through its 4 S, Si shares edges with 3 Ca, and corners with 6 Ca.", "Learned potentials relaxed some other structures of this formula and put them higher, and DFT didn't calculate them, so one may still be lower. The nearest is in space group P2_1/m, and is estimated to lie about 45 meV per atom higher.", "The relaxed crystal is itself among the listed phases, one from the Materials Project, and the Materials Project or the COD lists a sample in its space group.", "No moments survive from a start with parallel spins.", "The band gap is direct, at a point near k = (0, 0, 0.45). Here k is in the reciprocal axes of the conventional cell."]}, "run_times": {"relaxation_and_ground_state": ["r²SCAN single point (28 atoms, 18 k-points, spin-polarised): 29 s on 4 vCPUs (AMD EPYC).", "r²SCAN single point (28 atoms, 60 k-points): 10 s on 16 vCPUs (AMD EPYC).", "r²SCAN relaxation (28 atoms, 18 k-points, 4 steps): 14 s on 16 vCPUs (AMD EPYC).", "r²SCAN single point with band energies, 3 runs (28 atoms, 18 k-points): from 11 s (bands at 21 k-points) to 29 s (bands at 81 k-points) on 16 vCPUs (AMD EPYC), summing to 51 s.", "Together these used 22 vCPU-minutes."]}}